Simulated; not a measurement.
{"formula": "Ta2CSe2", "space_group": "P-3m1", "property": "one free layer's structure and bands, and the energy to peel it off the crystal", "method": {"name": "r²SCAN+rVV10", "program": "dft", "known_error": "In our tests its exfoliation energies lay within the wide scatter of measurements for three crystals and 35% under the one measurement for a fourth, and of gapless layers only graphene has been compared, whose work function it put 0.3 eV too low."}, "notes": ["The layer's values leave out spin–orbit coupling.", "The shortest contact between the crystal's layers is Se–Se.", "The layer was relaxed with about 14 Å of vacuum between its images, keeping its symmetry, and wasn't tested for distortions or unstable vibrations. Its cell is converged to about 0.3% by its stress, with any steps made between relaxations in fixed cells.", "The space group and the ground state are the bulk crystal's, as are the sizes of the errors in the later notes, though their warnings about the method hold for the layer too."], "structure": {"free_layer": {"layer_group_in_its_standard_setting": "p-3m1", "cell": {"a": 3.32, "b": 3.32, "gamma": 120.0}, "columns": ["element", "x", "y", "height_Å"], "atoms": [["Ta", 0.3333, 0.6667, -1.148], ["Ta", 0.6667, 0.3333, 1.148], ["C", 0.0, 0.0, 0.0], ["Se", 0.6667, 0.3333, -2.92], ["Se", 0.3333, 0.6667, 2.92]], "relaxed_in": "r²SCAN+rVV10"}, "bulk_crystal": {"cell": {"a": 3.32, "c": 9.048}, "sites": [["Ta", "2d", "1/3", "2/3", 0.1269], ["C", "1a", 0, 0, 0], ["Se", "2d", "1/3", "2/3", 0.6772]], "relaxed_in": "r²SCAN+rVV10", "starting_structure": "a calculated one from the Open Quantum Materials Database"}}, "values": {"exfoliation_energy_meV_per_Å2": 25.3, "exfoliation_energy_meV_per_atom": 48, "layer_band_gap_eV": 0.0, "layer_states_at_fermi_level_per_eV_per_atom": 0.16, "layer_work_function_eV": 5.04, "layer_magnetic_order": "none", "layer_thickness_between_outermost_nuclei_Å": 5.84, "layer_strain_when_freed_percent": 0.0, "layer_spacing_in_the_crystal_Å": 9.05, "shortest_contact_between_layers_Å": 3.74}, "ground_state": {"method": "r²SCAN+rVV10", "program": "dft", "energy_above_hull_meV_per_atom": 0, "magnetic_order": "none"}, "run_times": {"this_property": ["r²SCAN+rVV10 single point, 8 runs (5 atoms): from 9 s (289 k-points, cell with vacuum) to 33 s (2,312 k-points) on 4 vCPUs (AMD EPYC), summing to 2.4 min.", "r²SCAN+rVV10 single point (5 atoms, 2,312 k-points): 19 s on 16 vCPUs (AMD EPYC).", "r²SCAN+rVV10 relaxation in a fixed cell, 2 runs (5 atoms, 289 k-points, cell with vacuum): 7 s (4 steps) and 9 s (3 steps) on 16 vCPUs (AMD EPYC).", "r²SCAN+rVV10 single point with band energies (5 atoms, 289 k-points, bands at 172 k-points, cell with vacuum): 8 s on 16 vCPUs (AMD EPYC).", "Together these used 21 vCPU-minutes."]}}